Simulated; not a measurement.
{"step": "CHNH* → CH* + NH*", "face": "C54-TiSi₂(111)", "about": "Part of a network of reactions for the thermal atomic layer deposition of TiSi2 on itself. The slab was cut from the crystal at rev-vdW-DF2's lattice (a = 4.805, b = 8.267, c = 8.541 Å), and is 6.9 Å thick, with its lowest 42% of atoms held and Si outermost. In rev-vdW-DF2 it had the lowest surface energy of 26 endings of 9 low-index faces that aren't polar, each in its smallest cell, at chemical potentials midway between those of the film's equilibria with its two neighbouring solids. In rev-vdW-DF2's tests of this slab with Cl, CO and an adatom, a finer k-mesh than the energies' moved an energy of adsorption by up to 0.01 eV (1.1%), a wider cell (where the site was the same) by 0.006 eV (0.5%), and more held layers by 0.04 eV (3.5%), where the percentages are of those energies' mean size. The film is taken to be this form of the crystal, though it may grow in another, or be amorphous.", "method": "Plane-wave PAW DFT in our DFT code. rev-vdW-DF2 made the structures and vibrations, from starts that learned potentials proposed, and r²SCAN+rVV10, optB88-vdW and RPBE are single points on those structures. optB88-vdW is close kin to rev-vdW-DF2, so their agreement shows little, and RPBE has no dispersion, so it binds large fragments too weakly. A star marks what is adsorbed. Each fragment is alone in its cell on a clean face, where a film that grows is crowded and rough. Energies are electronic, with no zero-point energy unless they say so. The slab is Ti24Si48, with its lowest 30 atoms held, in a cell of 1.36 nm² by 22.5 Å, with a dipole correction. Its k-mesh is 2×2 shifted for structures and 3×3 for energies, which are extrapolated from a Gaussian smearing of 0.2 eV. Each energy had a search for lower electronic states. rev-vdW-DF2's also tested for a magnet, and the other methods have spin only where it found one. Wavenumbers are with the slab held still, so by the reduced mass the stretch of a bond to one of its atoms is too low, by up to about half where that atom is much the lighter. Reactants and products are each at their lowest found, and apart, from runs that aren't among those timed here. Atoms count as bonded within 1.22 times the sum of their covalent radii plus 0.1 Å, and hollows of different stacking aren't told apart.", "search": "The learned potential PET-MAD began 18 scans and 40 guesses with the bonds half made, and refined the lowest, which it also tried at 24 other places. Another learned potential climbed from 32 copies of the lowest tops. DFT tried 4 of the lowest paths, and a lower one may exist. Moves between sites and conformers are taken to be faster than the step. One calculator jumped between all these structures, which is the likely cause of any warning on its trajectory's energy.", "known_errors": ["Against 15 barriers of small molecules on Ru, Rh, Ir and NiAl, derived from measurements (three are those of functionals that match molecular beams, one of them RPBE), the mean absolute error was 0.41 eV (46% of the mean size) in rev-vdW-DF2, 0.50 (55%) in r²SCAN+rVV10, 0.35 (39%) in optB88-vdW and 0.16 (18%) in RPBE. On average rev-vdW-DF2 put the 7 from the gas 0.56 eV (77%) too low, the 5 splittings on the surface 0.29 eV (31%) too low and the 3 recombinations 0.28 eV (22%) too high. In rev-vdW-DF2, 29 differences between them of over 0.2 eV (0.87 on average) were 58% off, and 86% had the right sign. So rev-vdW-DF2 missed our pass mark (0.2 eV and 25%, with differences under 50% off and 85% right in sign). RPBE met it. Trends between faces are barely tested. No measured case had a halogen, a precursor or a large ligand, or was on Mo or a silicide.", "A random 162 steps were searched again on PET-MAD alone, about three times as hard and from another seed. In rev-vdW-DF2 its top was over 0.1 eV lower (about 14% of a typical barrier) in 24, and that much higher in 11. Only 10 of the lower ones were converged saddles that lead to the products, and those were at most 0.5 eV lower.", "As a test of the program alone, VASP made r²SCAN+rVV10 single points on the same structures for 1099 steps of smaller fragments without spin. Its barriers differed from our DFT code's by a mean 0.004 eV (0.6% of their mean size), and by at most 0.03."], "outcome": "The top is a saddle that was converged on DFT's forces, with a negative curvature along its mode. DFT relaxations from its two sides gave the structures before and after it. Those could stop at 0.05 eV/Å, so either may be a shelf and no true minimum.", "top_above_the_reactants_eV": {"rev-vdW-DF2": 1.02, "r²SCAN+rVV10": 1.05, "optB88-vdW": 1.04, "RPBE": 1.14, "range": "0.12 eV, 11% of their mean size (0.03 eV without RPBE)"}, "reaction_energy_eV": {"rev-vdW-DF2": -0.4, "r²SCAN+rVV10": -0.41, "optB88-vdW": -0.39, "RPBE": -0.23, "range": "0.18 eV, 50% of their mean size (0.02 eV without RPBE)", "signs": "agree"}, "rates": {"about": "By transition-state theory, at kT/h over the highest in free energy of the top and the two sides, with no tunnelling, diffusion or count of equivalent paths. Where two fragments meet, a constant is per site, and is to be multiplied by both coverages. The adsorbate's atoms vibrate harmonically on a rigid slab, with imaginary modes and those under 50 cm⁻¹ raised to that, which understates the entropy of what is loosely bound.", "°C": [200, 300, 400], "forward": {"rev-vdW-DF2_zero_point_change_to_the_top_eV": -0.1, "rev-vdW-DF2_prefactor_over_the_top_at_300_°C_per_s": "1.0e+13", "log10_rate_constant_per_s": {"rev-vdW-DF2": [3.2, 4.9, 6.2], "r²SCAN+rVV10": [2.8, 4.6, 5.9], "optB88-vdW": [2.9, 4.7, 6.0], "RPBE": [1.9, 3.9, 5.3], "range": [1.3, 1.0, 0.9], "range_without_RPBE": [0.4, 0.3, 0.3]}}, "backward": {"rev-vdW-DF2_zero_point_change_to_the_top_eV": -0.02, "rev-vdW-DF2_prefactor_over_the_top_at_300_°C_per_s": "8.8e+12", "log10_rate_constant_per_s": {"rev-vdW-DF2": [-1.9, 0.7, 2.5], "r²SCAN+rVV10": [-2.5, 0.2, 2.2], "optB88-vdW": [-2.1, 0.5, 2.4], "RPBE": [-1.4, 1.1, 2.9], "range": [1.1, 0.9, 0.7], "range_without_RPBE": [0.6, 0.5, 0.3]}}}, "in_rev-vdW-DF2": {"apart": {"CHNH*": "C to 1 Si and 1 Ti; N to 1 Si and 1 Ti", "CH*": "C to 2 Si and 2 Ti", "NH*": "N to 2 Si and 1 Ti"}, "along_the_path": {"before": {"eV_against_the_top_on_the_structures_mesh": -0.27, "parting_C1–N3_Å": 1.52, "bonded": "C to 2 Si and 2 Ti; N to 1 Si and 1 Ti"}, "top": {"eV_against_the_top_on_the_structures_mesh": 0.0, "parting_C1–N3_Å": 1.94, "bonded": "C to 2 Si and 2 Ti; N to 1 Si and 1 Ti"}, "after": {"eV_against_the_top_on_the_structures_mesh": -0.84, "parting_C1–N3_Å": 2.73, "bonded": "C to 2 Si and 3 Ti; N to 1 Si and 1 Ti"}}, "at_the_top": {"bonds_to_the_slab_Å": {"C1–Si(s)": [1.93, 1.99], "C1–Ti(s)": [2.31, 2.38], "N3–Si(s)": [1.76], "N3–Ti(s)": [2.04]}, "own_bonds_Å": {"C1–H2": 1.1, "N3–H4": 1.02}, "bader_charge_e": -2.24, "bader_charges_e": {"C1": -1.31, "H2": 0.08, "N3": -1.41, "H4": 0.39}, "work_function_eV": {"clean": 4.68, "with_it": 4.3}, "d_band_centre_of_the_bonded_atoms_when_clean_eV": 1.08, "largest_move_of_a_slab_atom_Å": 0.82, "wavenumbers_cm-1": "378i 207 424 428 526 568 682 766 808 946 3009 3409", "structure_Å": "C1 0.00 0.00 0.28; H2 0.40 -0.23 1.28; N3 -1.43 1.21 0.77; H4 -1.45 1.55 1.74; Ti(s) -0.35 -1.05 -1.74; Ti(s) -0.56 1.99 -0.90; Si(s) 1.53 0.54 -0.76; Si(s) -1.95 -0.39 0.24"}}, "notes_on_the_results": {"doubts": ["The top moves an atom of the slab by 0.82 Å, so it doesn't simply lie on the face as that was cut."]}, "run_times": ["a search for a fragment's poses with the learned potential PET-MAD (76 atoms): 153 s on 16 vCPUs (AMD EPYC).", "a search for a step's saddles with the learned potential PET-MAD (76 atoms): 480 s on 16 vCPUs (AMD EPYC).", "rev-vdW-DF2 search for a saddle and its ends in our DFT code, with the learned potential PET-MAD choosing the steps, 2 runs (76 atoms): 324 to 567 s each on 16 vCPUs (AMD EPYC).", "rev-vdW-DF2 relaxation of a slab in our DFT code (72 atoms): 25 s on 16 vCPUs (AMD EPYC).", "rev-vdW-DF2 single point on a slab in our DFT code, with a search for lower electronic states, 3 runs (72 to 76 atoms): 15 to 240 s each on 16 vCPUs (AMD EPYC).", "r²SCAN+rVV10 single point on a slab in our DFT code, with a search for lower electronic states, 2 runs (72 to 76 atoms): 68 to 146 s each on 16 vCPUs (AMD EPYC).", "optB88-vdW single point on a slab in our DFT code, with a search for lower electronic states, 2 runs (72 to 76 atoms): 23 to 38 s each on 16 vCPUs (AMD EPYC).", "RPBE single point on a slab in our DFT code, with a search for lower electronic states, 2 runs (72 to 76 atoms): 31 to 39 s each on 16 vCPUs (AMD EPYC).", "searches for saddles and their ends with a learned potential, and not DFT (76 atoms): 14 s on one shared H100.", "rev-vdW-DF2 force constants of an adsorbate by finite differences in our DFT code (76 atoms): 387 s on 16 vCPUs (AMD EPYC)."]}